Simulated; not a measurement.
{"formula": "ZrV3C", "space_group": "Pnma", "property": "plasma frequency and Fermi velocity", "method": {"name": "r²SCAN", "program": "The DFT code and BoltzTraP2 26.3.1", "known_error": "In our tests on 28 metals, its plasma frequencies missed the measured ones by 13% in the median and were mostly too high, most of all in the magnets Fe and FeSn, at 1.7 and 2.6 times the measured."}, "notes": ["BoltzTraP2 interpolated the bands from 945 irreducible k-points. The sums over the Fermi surface are at 300 K, without spin–orbit coupling. The plasma frequency is Drude's, unscreened. All electrons are taken to have one mean free path λ, which isn't calculated. Correlations that make electrons heavier are left out."], "structure": {"cell": {"a": 7.886, "b": 3.121, "c": 10.569}, "sites": [["Zr", "4c", 0.1763, 0.25, 0.018], ["V", "4c", 0.0475, 0.25, 0.4189], ["V", "4c", 0.3476, 0.25, 0.2771], ["V", "4c", 0.3981, 0.25, 0.7361], ["C", "4c", 0.1346, 0.25, 0.633]], "relaxed_in": "r²SCAN", "starting_structure": "a calculated one from the Alexandria database"}, "values": {"plasma_frequency_eV": 2.99, "rms_fermi_velocity_1e5_m_per_s": 2.28, "resistivity_times_mean_free_path_1e-16_ohm_m2": 13.6, "lowest_plasma_frequency_eV": 1.95, "highest_plasma_frequency_eV": 3.96, "resistivity_times_mean_free_path_along_best_axis_1e-16_ohm_m2": 7.97, "resistivity_times_mean_free_path_along_worst_axis_1e-16_ohm_m2": 28.7}, "ground_state": {"method": "r²SCAN", "program": "dft", "energy_above_hull_meV_per_atom": 100, "magnetic_order": "none"}, "notes_on_the_results": {"notes": ["The plasma frequency is 3.96 eV along b, 2.70 along a and 1.95 along c, with a root mean square of 2.99. On their own k-mesh, these sums have 0.85 states per eV and atom at the Fermi level.", "The resistivity times λ is 7.97 × 10⁻¹⁶ Ω m² along b, 16.8 along a and 28.7 along c, with a harmonic mean of 13.6."]}, "run_times": {"this_property": ["r²SCAN single point with band energies, 8 runs (20 atoms, 168 k-points): from 13 s (bands at 69 k-points) to 36 s (bands at 472 k-points) on 16 vCPUs (AMD EPYC), summing to 3.5 min.", "BoltzTraP2, band interpolation and Boltzmann transport, 4 runs (20 atoms, 14 bands): from 3 s (69 irreducible k-points) to 7 s (945 irreducible k-points) on 4 vCPUs (AMD EPYC), summing to 17 s.", "Together these used 58 vCPU-minutes."]}}